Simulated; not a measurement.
{"formula": "CaGa2O4", "space_group": "Pna2_1", "property": "the electronic and static permittivities, Born charges and optical vibrations at Γ", "method": {"name": "the dielectric response, starting from the crystal as relaxed in PBE+D3", "program": "our DFT code", "run_in": "PBE+D3", "as_run": ["Our DFT code calculated the response to a field and the vibrations at Γ by perturbation theory in PBE+D3, for the relaxed crystal."], "by_quantity": ["birefringence: PBE+D3, of the electrons alone, at long wavelengths; in size", "refractive index: PBE+D3, of the electrons alone, at long wavelengths"], "in_general": "Perturbation theory gives the electronic permittivity and, except in most magnets, the Born charges. Where it can't take the ground state's functional, another stands in. Harmonic vibrations give the ions' part. Against measurements, r²SCAN's electronic permittivity was typically 5% off (HSE06's 2%), at worst 31% high or 66% low, and the top frequency 3%. Across 120 crystals, r²SCAN's static permittivity was typically 4% off below 20, and 21% above. Our DFT code gives the electrons' response and force constants. A repeat uses VASP. Our own scripts take slopes where runs give only forces or Berry phases, impose symmetry and sum rules, find the modes, and apply Gonze and Lee's formulas."}, "notes": ["Our DFT code calculated the response to a field and the vibrations at Γ by perturbation theory in PBE+D3, for the relaxed crystal."], "values": {"electronic_permittivity": 3.56, "static_permittivity": 12.6, "refractive_index": 1.886, "birefringence": 0.049, "lowest_optical_vibration_at_Γ_in_cm⁻¹": 55, "highest_vibration_at_Γ_without_the_longitudinal_shift_in_cm⁻¹": 725, "highest_vibration_at_Γ_with_the_longitudinal_shift_in_cm⁻¹": 751}, "structure": {"cell": {"a": 10.381, "b": 7.74, "c": 9.177}, "sites": [["Ca", "4a", 0.1145, 0.0022, 0], ["Ca", "4a", 0.1802, 0.4938, 0.0487], ["Ga", "4a", 0.0943, 0.6858, 0.672], ["Ga", "4a", 0.1163, 0.2837, 0.6733], ["Ga", "4a", 0.129, 0.6919, 0.3449], ["Ga", "4a", 0.1511, 0.2386, 0.3458], ["O", "4a", 0.0299, 0.4766, 0.6068], ["O", "4a", 0.0427, 0.2397, 0.8545], ["O", "4a", 0.0455, 0.1683, 0.1951], ["O", "4a", 0.0913, 0.131, 0.5164], ["O", "4a", 0.1798, 0.6554, 0.8453], ["O", "4a", 0.1996, 0.4701, 0.3181], ["O", "4a", 0.208, 0.7448, 0.5227], ["O", "4a", 0.2032, 0.7957, 0.1776]], "relaxed_in": "PBE+D3", "starting_structure": "a measured one from the Crystallography Open Database"}, "notes_on_the_results": {"notes": ["Electronic permittivity ε∞, with the ions held: 3.60 along a, 3.44 along b and 3.63 along c, with a mean of 3.56. Well below the gap and above the vibrations, the mean gives a refractive index of 1.886, and the birefringence is 0.049.", "Born charges in e, as means over directions, with their range over an element's sites: Ca +2.42 to +2.54, Ga +2.64 to +2.79, O −2.00 to −1.93.", "Static permittivity, with the ions free and the cell held: 11.5 along a, 13.7 along b and 12.5 along c, with a mean of 12.6. Of the 9.00 that the ions add to the mean, 1.23 comes from the vibration at 95 cm⁻¹ (kinetic energy 35% Ca, 34% O and 31% Ga). The lowest vibration that adds 0.1 or more is at 55 cm⁻¹ (55% Ga, 29% O and 16% Ca), and adds 0.26. The polar vibrations' mean frequency, weighted by what each adds and taken over inverse squares, is 131 cm⁻¹.", "Optical vibrations at Γ, without the longitudinal shift, run from 55 to 725 cm⁻¹, and number 165. The lowest one's kinetic energy is 55% Ga, 29% O and 16% Ca, and the highest one's 93% O. With the field that a long polar wave brings, the highest frequency in any direction is 751 cm⁻¹."]}, "run_times": {"this_calculation": ["Our DFT code, PBE+D3 DFPT Γ-point phonons, permittivity and Born charges with their ground state (56 atoms, 3×3×3 k-mesh, 4×4×4 k-mesh for the field's response in a reduced basis): 1.9 h on 16 vCPUs (AMD EPYC)."]}}